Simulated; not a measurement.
{"formula": "Mn5Si3O12", "space_group": "I4_1/acd", "property": "relaxed structure and ground state", "method": {"name": "BEEF-vdW", "program": "VASP 6.6.1", "in_general": "The crystal is relaxed with density functional theory in VASP, a plane-wave PAW code, using BEEF-vdW, a nonlocal van der Waals functional that was trained on molecules, solids and surfaces, with spin. DFT starts from a learned potential's guess (PET-MAD or PET-OMat) where that lies near the starting structure, and from the starting structure too where the guess goes far. A few collinear magnetic orders are tried wherever a moment survives, and the relaxation keeps the starting symmetry unless such an order lowers it. All this is at 0 K, for perfectly ordered crystals, without zero-point energy, spin–orbit coupling or a Hubbard U. VASP gives the energies, forces and stresses, and our own optimiser moves the atoms and the cell, with the stress corrected for the finite cutoff."}, "structure": {"origin_choice": 2, "cell": {"a": 12.154, "c": 11.62}, "sites": [["Mn", "8b", 0, 0.25, 0.125], ["Mn", "16c", 0, 0, 0], ["Mn", "16e", 0.128, 0, 0.25], ["Si", "8a", 0, 0.25, 0.375], ["Si", "16e", 0.3743, 0, 0.25], ["O", "32g", 0.0362, 0.0468, 0.6531], ["O", "32g", 0.0536, 0.1604, 0.9669], ["O", "32g", 0.1586, 0.0387, 0.4463]], "relaxed_in": "BEEF-vdW", "starting_structure": "a measured one from the Crystallography Open Database", "before_relaxation": {"space_group": "Ia-3d", "cell": {"a": 11.801}, "sites": [["Mn", "16a", 0, 0, 0], ["Mn", "24c", 0.125, 0, 0.25], ["Si", "24d", 0.375, 0, 0.25], ["O", "96h", 0.0362, 0.0516, 0.6569]]}}, "values": {"volume_Å3_per_atom": 10.73, "density_g_per_cm3": 4.26, "formation_energy_eV_per_atom": -2.101, "band_gap_eV": 0.33, "least_direct_gap_eV": 0.36, "magnetic_order": "ferrimagnetic", "net_spin_moment_μB_per_formula_unit": 3.0, "largest_atomic_spin_moment_μB": 4.36}, "measured": ["Measured at 298 K, in space group Ia-3d: a = 11.801 Å (Arlt et al., Physics and Chemistry of Minerals, 1998; COD 9006585). That crystal was made under high pressure. The relaxed volume is 4.5% larger. The relaxed crystal is less symmetric than the measured one: its cell's shape differs by strains of up to 3.0%, and its atoms are displaced by up to 0.07 Å."], "notes_on_the_results": {"notes": ["Relaxed Mn₅Si₃O₁₂: space group I4_1/acd, 80 atoms in the primitive cell, 10.73 Å³ per atom, 4.26 g/cm³", "The crystal began in space group Ia-3d with 80 atoms in the primitive cell, and lost some of that symmetry.", "Neighbours: Mn1 has 8 O (4 at 2.23 and 4 at 2.53 Å). Mn2 has 6 O (2 at 1.92, 2 at 2.08 and 2 at 2.09 Å) [MnO₆ octahedron]. Mn3 has 8 O (2 at 2.33, 4 at 2.36 and 2 at 2.46 Å). Si1 and Si2 have 4 O at 1.64 to 1.67 Å [SiO₄ tetrahedron, angles 98 to 116°]. O1 and O3 have 1 Si at 1.64 to 1.67 Å and 3 Mn (1 at 1.92 to 2.08 and 2 at 2.33 to 2.53 Å). O2 has 1 Si at 1.66 Å and 3 Mn (1 at 2.09, 1 at 2.23 and 1 at 2.46 Å). The shortest Mn–Si distance is 2.90 Å, Mn–Mn 3.30 Å and Si–Si 3.61 Å.", "Formation energy: −2.101 eV per atom, from α-Mn (space group I-43m, taken as ferrimagnetic, unlike the real metal), Si (space group Fd-3m) and O₂ molecules.", "Magnetism: undecided, since a doubled cell would be over our limit of 80 atoms, and so no order that alternates from cell to cell was tried. The results here are for the lowest order that was found without doubling the cell, which is ferrimagnetic, with a net moment of 3.00 μB per formula unit (μ₀M = 0.163 T). Spins are opposed in all of the Mn2–Mn3 pairs at 3.30 Å and in none of the Mn1–Mn2 pairs at 3.37 Å. The moments within atomic spheres, whose radii are about 0.4 of each atom's shortest bond and so grow with it, are Mn2 3.29, Mn1 4.24, Mn3 −4.35, O2 0.04 μB.", "This is the lowest state found from 18 collinear starts. On one structure close to the final one, rougher runs with fewer k-points give the states these energies in meV per Mn, by the share of pairs that are opposed: this order (all of Mn2–Mn3 at 3.30 Å and none of Mn1–Mn2 at 3.37 Å), −5.8; none of Mn2–Mn3 at 3.30 Å and all of Mn1–Mn2 at 3.37 Å, −2.9; half of Mn2–Mn3 at 3.30 Å and half of Mn1–Mn2 at 3.37 Å, −2.8; parallel, 0. With each relaxed and with the full k-points, this state lies 4.0 meV per Mn below parallel spins. The list leaves out further states, from +1.4 up.", "The starting symmetry leaves electrons in a partly filled degenerate level, so strains that split it were tried too, and led to this state.", "Parallel spins gain 33 meV per Mn on leaving the crystal's symmetry, under which the electrons share a degenerate level's orbitals equally. That comes from filling some of those orbitals rather than others, together with the distortion, and mostly from the filling if the atoms hardly move. The comparison of the orders allows for it.", "Band gap (BEEF-vdW): 0.33 eV, indirect, from Γ to a point near k = (0.67, 0, 0). Both edges belong to the majority spin. The least direct gap within one spin is 0.36 eV, at Γ. Here k is in the reciprocal axes of the conventional cell."]}, "run_times": {"this_calculation": ["The learned potential PET-OMat, first guess at the structure, which DFT may not use (80 atoms): 8 s on 4 vCPUs (Intel Xeon).", "VASP, BEEF-vdW single point, 25 runs (80 atoms, spin-polarised): from 10 min (2×2×2 k-mesh, light settings) to 77 min (4×4×4 k-mesh) on 32 vCPUs, summing to 13 h.", "The learned potential PET-OMat, finite-difference Hessian to precondition DFT's relaxation, 4 runs (80 atoms): 10 to 19 s each on 4 vCPUs (Intel Xeon), summing to 65 s.", "VASP, BEEF-vdW relaxation, 4 runs (80 atoms, spin-polarised): from 46 min (3×3×3 k-mesh, 4 steps) to 9.1 h (3×3×3 k-mesh, 16 steps) on 32 vCPUs, summing to 14 h.", "VASP, BEEF-vdW single point with band energies (80 atoms, 3×3×3 k-mesh, bands at 48 k-points, spin-polarised): 6.0 h on 32 vCPUs (Intel Xeon).", "Together these used 1084 vCPU-hours."]}}